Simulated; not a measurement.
{"formula": "C16H19BrN2O", "space_group": "P-1", "property": "refractive index and optical absorption", "method": {"name": "r²SCAN+rVV10 by independent particles, moved to HSE06's gap, without excitons, local fields, phonons or spin–orbit coupling", "program": "dft", "known_error": "In our tests on three crystals of molecules or rare-gas atoms the refractive index was 6 to 9% too high, partly because their relaxed cells are denser than the measured ones."}, "notes": ["Local fields, which are strong in a molecule or a molecular ion, would lower the index most along its bonds, and can halve the birefringence, though they hardly changed a carbonate's.", "The onsets rest on HSE06's gap, which is too narrow in such crystals, and leave out excitons, which lower a real edge and so take back much of that error, or reverse it. In our two tests, that gap lay 0.3 and 0.4 eV above the measured edge of absorption.", "Coordinates of k are in the reciprocal axes of the conventional cell.", "The remaining notes are on the crystal's structure and ground state.", "In a crystal of molecules, the gap in r²SCAN+rVV10 was typically 35 to 45% narrower than by G₀W₀ in our tests."], "structure": {"cell": {"a": 6.758, "b": 10.378, "c": 10.643, "alpha": 108.13, "beta": 98.04, "gamma": 100.89}, "sites": [["C", "2i", 0.034, 0.0622, 0.3363], ["C", "2i", 0.0573, 0.647, 0.6614], ["C", "2i", 0.1774, 0.9037, 0.6792], ["C", "2i", 0.1861, 0.7941, 0.7472], ["C", "2i", 0.1889, 0.1543, 0.4675], ["C", "2i", 0.1843, 0.3085, 0.5101], ["C", "2i", 0.2265, 0.3713, 0.8543], ["C", "2i", 0.2606, 0.3409, 0.0826], ["C", "2i", 0.2693, 0.5552, 0.0814], ["C", "2i", 0.2741, 0.675, 0.0477], ["C", "2i", 0.2819, 0.4207, 0.2158], ["C", "2i", 0.2895, 0.5596, 0.2174], ["C", "2i", 0.3047, 0.8007, 0.1532], ["C", "2i", 0.3147, 0.375, 0.3348], ["C", "2i", 0.322, 0.6879, 0.322], ["C", "2i", 0.3305, 0.8073, 0.2886], ["H", "2i", 0.0162, 0.9528, 0.3278], ["H", "2i", 0.053, 0.5782, 0.7209], ["H", "2i", 0.0564, 0.3255, 0.5604], ["H", "2i", 0.1, 0.0714, 0.2503], ["H", "2i", 0.1293, 0.6035, 0.5774], ["H", "2i", 0.1328, 0.8287, 0.8423], ["H", "2i", 0.0632, 0.3386, 0.8055], ["H", "2i", 0.1591, 0.1179, 0.5507], ["H", "2i", 0.3044, 0.4562, 0.8252], ["H", "2i", 0.2207, 0.8691, 0.5806], ["H", "2i", 0.2578, 0.6715, 0.9439], ["H", "2i", 0.2951, 0.999, 0.7408], ["H", "2i", 0.3105, 0.8962, 0.1306], ["H", "2i", 0.327, 0.3747, 0.5805], ["H", "2i", 0.344, 0.1453, 0.4552], ["H", "2i", 0.3449, 0.7864, 0.772], ["H", "2i", 0.3457, 0.6924, 0.4265], ["H", "2i", 0.2976, 0.2841, 0.8213], ["H", "2i", 0.3581, 0.9081, 0.3681], ["O", "2i", 0.4843, 0.3578, 0.3763], ["N", "2i", 0.1547, 0.3572, 0.3957], ["N", "2i", 0.2539, 0.4198, 0.0001], ["Br", "2i", 0.2339, 0.1486, 0.0119]], "relaxed_in": "r²SCAN+rVV10", "starting_structure": "a measured one from the Crystallography Open Database"}, "values": {"refractive_index_at_long_wavelengths": 1.78, "electronic_permittivity": 3.16, "refractive_index_at_589_nm": 1.82, "refractive_index_at_589_nm_by_polarisation": {"nearly perpendicular to the bc plane": 1.66, "at 5° from c": 1.84, "at 23° from b": 1.96}, "birefringence_at_long_wavelengths": 0.256, "birefringence_at_589_nm": 0.301, "abbe_number": 23, "onset_of_direct_absorption_at_1_per_μm_eV": 4.28, "onset_above_band_gap_eV": 0.06, "onset_of_direct_absorption_at_10_per_μm_eV": 4.29, "direct_absorption_at_589_nm_per_μm": 0, "efficiency_of_an_ideal_solar_cell_0.5_μm_thick_by_direct_absorption_percent": 0.0}, "ground_state": {"method": "r²SCAN+rVV10", "program": "dft", "energy_above_hull_meV_per_atom": 181, "magnetic_order": "none"}, "notes_on_the_results": {"notes": ["Every transition is moved up by 0.76 eV, which makes the least direct gap 4.28 eV, as in HSE06. The band gap in HSE06 is 4.22 eV, and without phonons nothing is absorbed between the two.", "The transition across r²SCAN+rVV10's least direct gap, at a point near k = (0.29, −0.24, 0.42), is weak: its Kane energy 2|p|²/m is 0.68 eV, as a mean over polarisations. The first transition at that point whose mean Kane energy is 1 eV or more lies 0.72 eV higher. But absorption is strong just above that gap, so the transition across the least direct gap doesn't describe the edge.", "Some polarisation reaches 1 per μm at 4.28 eV, and at 4.96 eV all of them do, a spread of 0.68 eV. The first polarisation lies at 42° from c and the last at 37° from a, 63° apart. In between, the strongest absorption falls back to 1.6 per μm, at 4.78 eV.", "Up to 11 eV, the mean ε₂, smoothed by 0.1 eV, has 7 peaks, of which the lowest in energy and the most prominent are 2.1 at 4.5 eV, 3.8 at 5.1 eV, 3.1 at 5.4 eV and 3.0 at 6.0 eV.", "The remaining notes are on the crystal's structure and ground state.", "Its volume ends 8% smaller than in the measured structure from which it began. The calculation leaves out thermal and zero-point expansion."]}, "run_times": {"this_property": ["HSE06 single point with band energies (78 atoms, 12 k-points, bands at 8 k-points): 50 s on 32 vCPUs (Intel Xeon).", "r²SCAN+rVV10 single point with independent-particle optics (78 atoms, 36 k-points, 281 bands, k·p interpolation between the k-points): 2.5 min on 16 vCPUs (Intel Xeon).", "r²SCAN+rVV10 single point with independent-particle optics (78 atoms, 36 k-points, 1 k-point for the optics, 113 empty bands): 34 s on 16 vCPUs (AMD EPYC).", "Together these used 75 vCPU-minutes."]}}